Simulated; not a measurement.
{"formula": "ScNi5", "space_group": "P6/mmm", "property": "magnetic ground state among collinear orders", "method": {"name": "r²SCAN", "program": "dft", "known_error": "On metals of V to Ni other than oxides and halides in our tests, it told rightly whether a magnet has a net moment or is an antiferromagnet in 82 of 96, made strong magnets' net moments 14% too large on average, and gave moments to 13 of 22 that have no magnetic order."}, "notes": ["The moments are spins alone, and a site's is that within a sphere whose radius is about 0.4 of its atom's shortest bond.", "A label such as Ni1 counts that element's sites, in the structure's order.", "Moments that are too large can reverse the polarisation's sign, as they do in iron.", "In our tests r²SCAN made most magnetic metals' net moments too large, a few by over half. A weak moment can be several times too large, and even a large one may not be real."], "caution": "Some of these results are doubtful; see the notes after them.", "structure": {"cell": {"a": 4.701, "c": 3.916}, "sites": [["Sc", "1a", 0, 0, 0], ["Ni", "2c", "1/3", "2/3", 0], ["Ni", "3g", 0.5, 0, 0.5]], "relaxed_in": "r²SCAN", "starting_structure": "a measured one from the Crystallography Open Database"}, "values": {"magnetic_order": "ferromagnetic", "kind_of_order_is_decided_in_this_method": true, "net_moment_μB_per_formula_unit": 1.91, "magnetisation_T": 0.3, "site_moments_μB": {"Sc": -0.12, "Ni1": 0.4, "Ni2": 0.52}, "spin_polarisation_at_fermi_level_percent": -51, "list_of_orders": [{"order": "parallel spins", "energy_meV_per_magnetic_atom": 0}, {"order": "spins opposed in 1/3 of the Ni1–Ni1 pairs at 2.71 Å (0.3 μB on only 4/5 of the Ni)", "energy_meV_per_magnetic_atom": 25}, {"order": "no moments", "energy_meV_per_magnetic_atom": 25}]}, "ground_state": {"method": "r²SCAN", "program": "dft", "energy_above_hull_meV_per_atom": 14}, "notes_on_the_results": {"notes": ["By their coarse meshes of k-points, the list's energies can be several meV off.", "The polarisation is averaged over about 0.1 eV, and is negative since it favours the minority spin.", "This is the lowest state found from 11 collinear starts. The list's distances and energies, per Ni, are from rougher runs with fewer k-points, on the structure relaxed from parallel spins. With the full k-points, and relaxed only where that promised a gain, the best other state lies 24 meV per Ni higher."]}}